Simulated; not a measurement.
{"formula": "Rh5Zn", "space_group": "Cmmm", "property": "relaxed structure and formation energy", "method": {"name": "r²SCAN", "program": "dft", "known_error": "On alloys and other crystals with few anions or none in our tests, it missed measured formation enthalpies by 0.05 eV per atom and volumes by 1.5% on average. Its competing phases and elements may have used any of our builds. Put on one zero, their energies agreed within 0.13 meV per atom in nine of ten, but about one magnetic run in fifty ended in another state."}, "notes": ["A learned potential took the relaxation's first steps, and DFT finished it. No distortion of lower symmetry was looked for, except any that an order of spins or orbitals brings, so the crystal may be unstable against one.", "The hull is built from a list of measured and predicted phases of these elements, in the same method. Most of those were relaxed by a learned potential and then loosely by DFT, which in a few left the potential's cell as it was.", "In our tests the cohesive energies of 22 transition metals missed by 0.4 eV per atom on average, and a compound carries its elements' errors in proportion.", "The states at the Fermi level are averaged over about 0.1 eV.", "A label such as Rh1 counts that element's sites, in the structure's order.", "The formation energy is relative to fcc Rh and hcp Zn.", "Our list of phases has no other structure of this formula, so none was compared."], "caution": "Some of these results are doubtful; see the notes after them.", "structure": {"cell": {"a": 3.796, "b": 11.463, "c": 3.779}, "sites": [["Rh", "2a", 0, 0, 0], ["Rh", "4i", 0, 0.334, 0], ["Rh", "4j", 0, 0.1694, 0.5], ["Zn", "2c", 0.5, 0, 0.5]], "relaxed_in": "r²SCAN", "before_relaxation": {"source": "a calculated one from the Alexandria database", "space_group": "Cmmm", "cell": {"a": 3.836, "b": 11.597, "c": 3.82}, "sites": [["Rh", "2a", 0, 0, 0], ["Rh", "4i", 0, 0.334, 0], ["Rh", "4j", 0, 0.1694, 0.5], ["Zn", "2c", 0.5, 0, 0.5]]}}, "values": {"formation_energy_eV_per_atom": -0.086, "energy_above_hull_meV_per_atom": 59, "cohesive_energy_eV_per_atom": 4.86, "band_gap_eV": 0.0, "states_at_fermi_level_per_eV_per_atom": 1.23, "unenhanced_sommerfeld_coefficient_mJ_per_K2_per_mol_of_atoms": 2.9, "density_g_per_cm3": 11.71, "volume_Å3_per_atom": 13.7, "magnetic_order": "ferromagnetic", "kind_of_order_is_decided_in_this_method": false, "net_moment_μB_per_formula_unit": 0.52, "dimensions_of_bonding": 3, "is_polar": false, "nearest_neighbours_Å": {"Rh–Rh": 2.65, "Rh–Zn": 2.68}, "neighbours": {"Rh1": "4 Zn at 2.68 Å and 8 Rh (4 at 2.69 and 4 at 2.71 Å) [cuboctahedron]", "Rh2": "10 Rh at 2.67 to 2.70 Å and 2 Zn at 2.68 Å [cuboctahedron]", "Rh3": "10 Rh at 2.65 to 2.71 Å and 2 Zn at 2.72 Å [cuboctahedron]", "Zn": "12 Rh (8 at 2.68 and 4 at 2.72 Å) [cuboctahedron]"}, "shortest_distances_of_other_pairs_Å": {"Zn–Zn": 3.78}, "lowest_mixture_of_other_formulas": [{"formula": "Rh", "share_of_atoms": 0.667}, {"formula": "RhZn", "space_group": "Pm-3m", "share_of_atoms": 0.333, "formation_energy_eV_per_atom": -0.436, "structure_is_from": "the Materials Project"}], "energy_above_that_mixture_meV_per_atom": 59}, "notes_on_the_results": {"notes": ["The magnetic order is undecided, since the lowest states are too close to rank with confidence. DFT often gives a metal weak moments that the real one lacks, so this one's may not be real."]}, "run_times": {"relaxation_and_ground_state": ["The learned potential PET-MAD, first guess at the structure, which DFT may not use (6 atoms): 21 s on 4 vCPUs (Intel Xeon).", "r²SCAN single point, 12 runs: from 12 s (6 atoms, 378 k-points, light settings) to 65 s (6 atoms, 972 k-points, spin-polarised) on 4 vCPUs (Intel Xeon), summing to 6.0 min.", "r²SCAN relaxation, 2 runs (6 atoms, 480 k-points, spin-polarised, 4 steps): 13 to 14 s each on 16 vCPUs (Intel Xeon).", "r²SCAN single point with band energies (6 atoms, 972 k-points, bands at 375 k-points, spin-polarised): 24 s on 16 vCPUs (Intel Xeon).", "Together these used 39 vCPU-minutes."]}}